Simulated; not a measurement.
{"formula": "FePS", "space_group": "Pmn2_1", "property": "magnetic ground state among collinear orders", "method": {"name": "r²SCAN", "program": "dft", "known_error": "On metals of V to Ni other than oxides and halides in our tests, it told rightly whether a magnet has a net moment or is an antiferromagnet in 82 of 96, made strong magnets' net moments 14% too large on average, and gave moments to 13 of 22 that have no magnetic order. Its competing phases and elements may have used any of our builds. Put on one zero, their energies agreed within 0.13 meV per atom in nine of ten, but about one magnetic run in fifty ended in another state."}, "notes": ["The moments are spins alone, and a site's is that within a sphere whose radius is about 0.4 of its atom's shortest bond.", "Plain r²SCAN's moments in the antiferromagnetic metals that we tested were about right where the measured ones are large, but 1 to 2 μB too high where those are about 2 μB or less. Plain r²SCAN also gives moments, small or large, to many metals that have no magnetic order."], "caution": "Some of these results are doubtful; see the notes after them.", "values": {"magnetic_order": "antiferromagnetic", "kind_of_order_is_decided_in_this_method": true, "net_moment_μB_per_formula_unit": 0.0, "site_moments_μB": {"Fe": [0.97, -0.97], "S": [0.05, -0.05]}, "list_of_orders": [{"order": "spins opposed in none of the Fe–Fe pairs at 3.14 Å, half at 3.94 Å and none at 4.66 Å", "energy_meV_per_magnetic_atom": -7.1}, {"order": "the ground state's order (spins opposed in none of the Fe–Fe pairs at 3.14 Å, all at 3.94 Å and none at 4.66 Å)", "energy_meV_per_magnetic_atom": -5.8}, {"order": "spins opposed in none of the Fe–Fe pairs at 3.14 Å, half at 3.94 Å and half at 4.66 Å", "energy_meV_per_magnetic_atom": -2.7}, {"order": "spins opposed in none of the Fe–Fe pairs at 3.14 Å, half at 3.94 Å and all at 4.66 Å", "energy_meV_per_magnetic_atom": -2.3}, {"order": "parallel spins", "energy_meV_per_magnetic_atom": 0}, {"order": "spins opposed in all of the Fe–Fe pairs at 3.14 Å, half at 3.94 Å and none at 4.66 Å", "energy_meV_per_magnetic_atom": 97}]}, "structure": {"cell": {"a": 3.141, "b": 4.658, "c": 5.519}, "sites": [["Fe", "2a", 0, 0.2488, 0], ["P", "2a", 0, 0.4357, 0.3701], ["S", "2a", 0, 0.0713, 0.6217]], "relaxed_in": "r²SCAN", "starting_structure": "a calculated one from the Open Quantum Materials Database"}, "ground_state": {"method": "r²SCAN", "program": "dft", "energy_above_hull_meV_per_atom": 28}, "notes_on_the_results": {"notes": ["By their coarse meshes of k-points, the list's energies can be several meV off.", "The crystal lies 28 meV per atom above another structure of this formula, one from our own calculations in space group P2_1/c.", "Spins are parallel out to 3.14 Å, and opposed in all of the Fe–Fe pairs at 3.94 Å and in none at 4.66 Å. The spins form alternating (001) layers, 2.8 Å apart.", "This is the lowest state found from 20 collinear starts. The list's distances and energies, per Fe, are from rougher runs with fewer k-points, on the structure relaxed from parallel spins. With the two compared states relaxed and with the full k-points, this state lies 6.2 meV per Fe below parallel spins. The order that is lowest in the list ends 0.5 meV per Fe above this one. The list leaves out further states, from +58 up."]}}